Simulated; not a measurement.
{"formula": "MgZrRhAl", "space_group": "F-43m", "property": "Bader charges", "method": {"name": "r²SCAN, with Bader's analysis of the density", "program": "our DFT code", "known_error": "In our tests on over 100 crystals, our DFT code's and VASP's mean charges of an element differed by 0.01 e in the median, and by about 0.3 e at most, in perchlorates, where our DFT code's match a calculation with all the electrons."}, "notes": ["A Bader charge is not an oxidation state: in a salt it's usually smaller, and in an alloy it also counts how the atoms share the space.", "Our own script averages the atoms' charges, and gives any maximum of the density on a bond between two like atoms of a non-metal or metalloid to those atoms.", "The remaining notes are on the crystal's structure and ground state.", "In an intermetallic compound, boride, carbide or silicide of a transition metal, the gap in r²SCAN can be too wide as well as too narrow."], "structure": {"cell": {"a": 6.43}, "sites": [["Mg", "4a", 0, 0, 0], ["Zr", "4c", 0.25, 0.25, 0.25], ["Rh", "4b", 0.5, 0.5, 0.5], ["Al", "4d", 0.75, 0.75, 0.75]], "relaxed_in": "r²SCAN", "starting_structure": "a calculated one from the Open Quantum Materials Database"}, "values": {"mean_charges_e": {"Mg": 1.52, "Zr": 1.2, "Rh": -2.94, "Al": 0.22}, "mean_basin_volumes_Å3": {"Mg": 5.6, "Zr": 15.5, "Rh": 29.7, "Al": 15.6}}, "ground_state": {"method": "r²SCAN", "program": "our DFT code", "energy_above_hull_meV_per_atom": 53, "magnetic_order": "none"}, "run_times": {"this_property": ["Our DFT code, r²SCAN single point with Bader charges (4 atoms, 8×8×8 k-mesh): 8 s on 4 vCPUs (AMD EPYC)."]}}